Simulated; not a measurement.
{"film": "amorphous In–Ga–Zn oxide (In:Ga:Zn = 1:2:1)", "defect": "one added H", "series": "Added H atoms in amorphous In–Ga–Zn oxide (In:Ga:Zn = 1:2:1), from site to site", "method": "Plane-wave PAW DFT in our DFT code, at the one k-point (¼, ¼, ¼) and at the film's own fixed lattice. r²SCAN found the structures, with the middle of a smooth cutoff at 330 eV in the searches and then at 540 eV. HSE06, DD-PBE0 and HISS are single points at those structures, at 510 eV. DD-PBE0 has 1/ε∞ = 0.287 of exact exchange, by the film's calculated ε∞, and HISS is a double range-separated hybrid. An even number of electrons was relaxed without spin, and then tested for a lower magnetic state in r²SCAN, but in the hybrids only at saddles with a narrow gap. \"HSE06, relaxed\" is no single point, but has each structure converged again in HSE06. At each charge DFT relaxed starting structures about the site, and for a full shell that stayed there a learned potential proposed more. The lowest form at the site was taken, which needn't be the lowest in the cell. Where hops were searched, it then settled, step by step, into any lower minimum that it reaches with its electrons kept, either over less than 0.2 eV or, if that minimum is no hop away, by a way no higher than its lowest hop. Values are for the settled form unless they say otherwise. H was searched throughout one sphere, of radius 3.5 Å about an O, so its forms lie at different places. At +1 it's a hydroxyl. At −1 it was searched as H⁻ on metal, and separately as a hydroxyl beside two electrons that metals trap within 4.2 Å of the H, and a level takes the lower of those in each method unless it says otherwise. That second search mostly began by drawing two metals together as the O between them made way. It had no learned potential, hops or settling, so how fast its form arises is unknown, and charge 0 wasn't started from it. A formation energy has the Fermi level at the conduction edge, counts O from ½O₂ and H from ½H₂ at rest, and has Kumagai and Oba's correction for a charge's images. A level (q/q′) is the Fermi level at which those charges tie. Levels are counted from the same method's conduction edge in the perfect cell, with its atoms at rest, so a negative one is in the gap and a positive one in the band. That edge is at Γ, from a 2×2×2 mesh. Electrons that spread over more than a quarter of the atoms are the band's, and give no value. Atoms' shares and charges, lengths and harmonic wavenumbers are r²SCAN's. A free energy adds the ideal gas and three modes for each atom that comes or goes, and no other change in the film's vibrations or edges. To see whether the glass itself had relaxed, each full shell's form was undone, with any missing O put back in the best of up to 25 holes. A form one hop away wasn't, and may include such a gain. It's the end of one of the lowest few hops, and others may end lower. In, Ga and Zn count as bonded to O within 2.65, 2.35 and 2.5 Å, and to H within 2.45, 2.2 and 2.25. A bond to O is broken or made if it passes that by 0.15 Å on both sides. Coordinates are in Å from the O, the vacant site, the H or the middle of two H.", "film's_making": "The film is modelled by 8 cubic, periodic and stoichiometric cells of 171 atoms, with no surface and no hydrogen of their own. A learned potential cooled each from a melt, at 10 K/ps from 1,900 to 700 K, at no pressure. r²SCAN relaxed the cells to zero pressure, though a cube keeps a shear stress of about 1 GPa, and aged them: it put a vacancy (neutral, and +2) or a proton at each O, or a hydride beside each metal atom, relaxed, undid that and relaxed again, and kept any form that was over 0.04 eV lower with no O–O or metal–metal bond. A wider search can still find lower ones. A sputtered or ALD film isn't made so, and its structure may differ.", "known_errors": "At 34 sites r²SCAN's search was repeated with twice the effort and another seed. Of their 60 forms, 49 kept their energy within 0.05 eV. Seven came out lower, by up to 0.4 eV (about 30% of r²SCAN's gap), and four higher, by up to 0.75. Forms in five compositions were relaxed again in cells eight times as large, in r²SCAN at the lower cutoff and with no new search. Some bare vacancies then gave their electrons to the band, and fell by 0.4 to 1.5 eV (30% of r²SCAN's gap or more), so the small cell can hold forms that a film wouldn't. They were all three neutral ones whose filled level lay within 0.3 eV of the conduction edge, three of 13 from there to 0.7, and seven of nine at +1 within 0.6, but none of 13 deeper forms. With electrons kept at the defect, 39 levels moved by 0.05 eV (root mean square; 4% of that gap), and 81 formation energies by 0.06, but 20 others, in which more than five atoms move over 0.5 Å, by 0.18 (15%). At the same structures, 16 r²SCAN levels differed in VASP by 0.04 eV, and 40 formation energies by 0.07 (root mean squares; 3 and 5% of the gap). From each method's conduction edge, 29 levels lay on average 0.57 eV higher in r²SCAN than in the RPA with G₀W₀'s edge, and 0.40 higher in HSE06 (19 and 14% of G₀W₀'s gap). DD-PBE0's and HISS's differed from the RPA's by 2 and 5% of it (root mean squares), though their gaps are 17% wider. Those tests were made before the hydroxyl was searched at −1. With about twice the starts its energy stayed within 0.05 eV at 17 of 24 sites, fell at six, by up to 0.3 eV (about 25% of r²SCAN's gap), and rose at one, by 0.4. A site then also starts from the whole cell's other minima, which lowered about one in eight, by a median of 0.3 eV and up to 1.2. Others may be missed by as much. In cells eight times as large, 20 forms with two electrons trapped beside one H were relaxed again too. Five of the nine whose filled level lay over r²SCAN's conduction edge or within 0.3 eV of it gave them to the band, but none of 11 deeper ones. With their electrons kept, their levels moved by 0.05 eV (root mean square; 3% of r²SCAN's gap). With the hydroxyl, 13 r²SCAN levels differed in VASP by 0.02 eV (2% of the gap), and 11 lay on average 0.57 eV over the RPA's, HSE06's 0.36 over, DD-PBE0's 0.04 under and HISS's 0.06 over (19, 12, 1 and 2% of G₀W₀'s gap). The correction for images puts its whole charge at the H, which by a model of two point charges lowers its level by about 0.02 eV.", "lab_check": "We found no measured thermodynamic level or formation energy of this defect in an amorphous film, so those and their trends with composition are unchecked. r²SCAN and HSE06 make H a shallow donor in crystalline ZnO, In₂O₃ and β-Ga₂O₃, as H or muonium is observed to be, while DD-PBE0 and HISS put its (+1/−1) level 0.3 eV under β-Ga₂O₃'s conduction edge. In dense amorphous InGaZnO₄ each method makes the lowest H⁺ stabler than the lowest H⁻ up to the conduction edge, in all eight cells, and in HSE06 no neutral atom was stable at any of 58 sites, as measured carriers and muons imply. A hydroxyl beside two trapped electrons, which was searched after that check, is stabler than the cell's lowest H⁺ at the edge in one of them in DD-PBE0 and HISS, and in none in r²SCAN or HSE06. With no bar set, H⁻'s filled level there (at the 50 or so sites where it stood out from the valence band) was on average 27% shallower in HSE06 than a measured state that grows with H but may be OH's, and 3 to 6% deeper in HISS and DD-PBE0. Five of hydrogen's harmonic wavenumbers in crystalline ZnO and In₂O₃ were 5.3% from measured ones in r²SCAN (root mean square, with the stretches' anharmonicity taken out), which just misses our bar of 5%. HSE06's gap of amorphous InGaZnO₄ is 21% under measured ones, and DD-PBE0's and HISS's are 8 to 9% over.", "cell": {"atoms": "In18 Ga36 Zn18 O99", "side_Å": 12.81, "film's_density_g/cm³": 5.66}, "site": "cell 7, site 73, an O that was chosen at random, apart from its cell's others", "cell's_gap_eV": {"r²SCAN": 1.63, "HSE06": 2.77, "DD-PBE0": 3.84, "HISS": 3.74, "HSE06, relaxed": 2.82}, "calculated_static_permittivity_in_the_correction": 12.2, "charges": [{"charge": "+1", "starting_structures": "69, of which 12 went to another place or bonding", "hydrogen_is": "a hydroxyl", "hydrogen": [{"nearest_O_Å": 1.0, "next_O_Å": 1.65, "between_those_O_Å": 2.61, "nearest_O's_metals": "Ga at 1.88 Å (4 O), In at 2.21 Å (6 O)", "Bader_charge_e": 0.62}], "from_the_chosen_site_Å": 3.15, "film's_change": {"furthest_move": "Zn by 0.56 Å", "move_over_0.5_Å": "1 Zn", "bonds_broken": "1 Zn–O", "bonds_made": "1 Zn–O"}, "atoms_within_3.5_Å_xyz": "H 0.00 0.00 0.00; O -0.12 0.84 0.53; O -0.33 -1.25 -1.02; Ga -1.99 0.84 0.75; In 0.86 2.34 -0.76; O 2.00 0.42 -1.67; Ga 0.17 -2.76 -0.01; Ga 1.09 -1.10 -2.29; O -2.68 0.31 -0.79; Ga -1.90 -0.71 -2.10; O 0.74 -2.47 1.72; O 2.04 -2.22 -0.92; O -0.75 2.28 -2.25; Ga 3.32 -0.68 -0.53; O -2.65 -0.16 2.17", "H's_wavenumbers_cm⁻¹": [3038, 1180, 898], "formation_energy_eV": {"r²SCAN": -0.52, "HSE06": -0.32, "DD-PBE0": 0.12, "HISS": 0.04, "HSE06, relaxed": -0.29}, "of_which_the_images'_correction_in_r²SCAN_eV": 0.13}, {"charge": "0", "searched_without": "any start from the hydroxyl beside trapped electrons, which with one electron may be a form too, and the lowest", "starting_structures": "2, of which 1 trapped their charge elsewhere in the film and 1 gave electrons to the conduction band", "no_form": "r²SCAN found none here, and the hybrids weren't tried."}, {"charge": "−1", "searched_as": "H⁻ on metal", "starting_structures": "45, of which 9 went to another place or bonding and 9 gave electrons to the conduction band", "hydrogen_is": "H on metal", "hydrogen": [{"nearest_O_Å": 2.186, "its_metals": "In at 1.75 Å (5 O), Ga at 1.81 Å (4 O)", "Bader_charge_e": -0.41}], "from_the_chosen_site_Å": 2.86, "film's_change": {"furthest_move": "O by 1.43 Å", "move_over_0.5_Å": "7 O and 2 Ga", "bonds_broken": "2 In–O and 4 Ga–O", "bonds_made": "1 In–O, 1 Ga–O and 2 Zn–O"}, "atoms_within_3.5_Å_xyz": "H 0.00 0.00 0.00; In 0.70 1.49 -0.58; Ga -1.56 -0.65 -0.63; O -0.94 -1.85 0.69; O -0.98 0.40 -2.25; Ga 0.23 -1.48 2.06; O 1.84 1.44 1.55; O -0.95 2.80 -0.14; O -0.24 0.03 2.95; O -2.91 0.59 -0.20; O 1.88 0.68 -2.23; O 2.01 -1.54 1.64; Zn 0.56 -0.58 -3.03; O 0.37 -2.36 -2.32; Ga -2.54 2.16 0.67", "H's_wavenumbers_cm⁻¹": [1809, 1019, 407], "highest_filled_Kohn–Sham_level_with_over_8%_on_H,_where_near_or_over_the_valence_edge_eV": {"HSE06": -2.56, "DD-PBE0": -3.61, "HISS": -3.46, "HSE06, relaxed": -2.57}, "formation_energy_eV": {"r²SCAN": 1.02, "HSE06": 0.8, "DD-PBE0": 0.34, "HISS": 0.46, "HSE06, relaxed": 0.75}, "of_which_the_images'_correction_in_r²SCAN_eV": 0.04, "a_lower_form_one_hop_away": {"hop": "from H on metal to a hydroxyl", "barrier_in_r²SCAN_eV": 0.79, "formation_energy_eV": {"r²SCAN": 0.84, "HSE06": 0.57, "DD-PBE0": 0.14, "HISS": 0.27, "HSE06, relaxed": 0.45}}}, {"charge": "−1", "searched_as": "a hydroxyl beside two trapped electrons", "starting_structures": "95, of which 26 gave electrons to the conduction band, 5 trapped their charge elsewhere in the film and 8 went to another place or bonding", "hydrogen_is": "a hydroxyl", "hydrogen": [{"nearest_O_Å": 0.972, "next_O_Å": 2.1, "between_those_O_Å": 2.98, "nearest_O's_metals": "Ga at 1.96 Å (5 O), Ga at 2.22 Å (5 O), In at 2.29 Å (4 O)", "Bader_charge_e": 0.6}], "trapped_electrons": {"of_the_highest_filled_level": "In with 4 O has 29% (and gains 0.86 e), Ga with 4 O has 8% (and gains 0.20 e)", "closest_of_those_metals": "In–Ga at 2.73 Å, against 3.01 in the perfect film"}, "from_the_chosen_site_Å": 3.24, "film's_change": {"furthest_move": "O by 1.34 Å", "move_over_0.5_Å": "2 O and 2 Zn", "bonds_broken": "1 In–O, 1 Ga–O and 2 Zn–O", "bonds_made": "3 Zn–O"}, "atoms_within_3.5_Å_xyz": "H 0.00 0.00 0.00; O -0.23 -0.10 0.94; O 1.43 0.27 -1.52; Ga 1.30 -0.59 2.07; Ga 0.98 2.03 -1.15; O -0.85 2.02 -1.38; O -0.10 -2.54 -0.84; Ga -1.83 1.21 1.72; In -1.46 -1.99 1.32; In 0.72 -1.47 -2.52; O 2.82 0.09 1.10; O -0.70 2.62 1.47; O -2.91 -0.27 1.32; O 1.80 2.91 0.31; Zn 1.53 -3.12 0.02; O -3.10 0.01 -1.59; O -0.01 -1.72 3.03", "H's_wavenumbers_cm⁻¹": [3617, 822, 786], "trapped_electrons'_Kohn–Sham_level_eV": {"r²SCAN": -0.29, "HSE06": -0.87, "DD-PBE0": -1.79, "HISS": -1.37, "HSE06, relaxed": -0.93}, "formation_energy_eV": {"r²SCAN": 0.67, "HSE06": 0.4, "DD-PBE0": -0.04, "HISS": 0.13, "HSE06, relaxed": 0.35}, "of_which_the_images'_correction_in_r²SCAN_eV": 0.05, "to_add_for_a_free_energy_eV": {"for its H, against 0.05 bar of H₂": {"100 °C": 0.44}}, "relaxed_at_+1,_in_r²SCAN_at_the_lower_cutoff": {"over_the_form_given_at_+1_eV": 0.14, "film's_furthest_atom_from_its_first_place_Å": 0.52}}], "level_(+1/−1)_from_the_conduction_edge_eV": {"r²SCAN": 0.59, "HSE06": 0.36, "DD-PBE0": -0.08, "HISS": 0.04, "HSE06, relaxed": 0.32}, "that_level_with_each_form_at_−1_eV": {"searched as H⁻ on metal": {"r²SCAN": 0.77, "HSE06": 0.56, "DD-PBE0": 0.11, "HISS": 0.21, "HSE06, relaxed": 0.52}, "searched as a hydroxyl beside two trapped electrons": {"r²SCAN": 0.59, "HSE06": 0.36, "DD-PBE0": -0.08, "HISS": 0.04, "HSE06, relaxed": 0.32}}, "that_level_with_the_lower_forms_one_hop_away_eV": {"r²SCAN": 0.59, "HSE06": 0.36, "DD-PBE0": -0.08, "HISS": 0.04, "HSE06, relaxed": 0.32}, "stable_charge_at_the_conduction_edge,_before_any_hop": {"r²SCAN": "+1", "HSE06": "+1", "DD-PBE0": "−1", "HISS": "+1", "HSE06, relaxed": "+1"}, "those_methods_agree_on_it": false, "notes": ["In the first form at −1, the film doesn't go back once the defect is undone, but in r²SCAN stays 0.52 eV over where it began.", "In the second form at −1, in r²SCAN, the highest filled level lies over the conduction edge or within 0.3 eV of it, so in a larger cell the band may take its electrons.", "In the second form at −1, the film doesn't go back once the defect is undone, but in r²SCAN stays 0.52 eV over where it began."], "note_on_the_runs": "A run of rough relaxations has up to four, with the time of all and the steps of the longest.", "run_times": ["rough r²SCAN relaxations of a search, in our DFT code, 36 runs (171 to 172 atoms): 40 to 627 s each on 8 vCPUs (AMD EPYC, Intel Xeon).", "relaxations with a learned potential, and not DFT, 2 runs (172 atoms): 3 to 4 s each on one shared H100.", "r²SCAN relaxation and single point, in our DFT code, 6 runs (171 to 172 atoms): 190 to 261 s each on 8 vCPUs (AMD EPYC, Intel Xeon).", "single points in HSE06, DD-PBE0, HISS, with the search for lower states, in our DFT code, 3 runs (171 to 172 atoms): 38 to 53 s each on one H200.", "HSE06 relaxation and single point, in our DFT code, 3 runs (171 to 172 atoms): 22 to 26 s each on one H200.", "r²SCAN force constants by finite differences, in our DFT code, 3 runs (172 atoms): 267 to 646 s each on 8 vCPUs (AMD EPYC, Intel Xeon).", "the molecule H₂ in each method, in our DFT code (2 atoms): 43 s on one H200.", "rough r²SCAN relaxations of a search, in our DFT code, 27 runs (171 to 172 atoms): 207 to 1,788 s each on 4 vCPUs (AMD EPYC, Intel Xeon).", "single points in HSE06, DD-PBE0, HISS, with the search for lower states, in our DFT code (172 atoms): 40 s on one H100.", "HSE06 relaxation and single point, in our DFT code (172 atoms): 28 s on one H100.", "r²SCAN relaxation and single point, in our DFT code (171 atoms): 12 s on one H200.", "single points in r²SCAN, HSE06, DD-PBE0, HISS, with the search for lower states, in our DFT code (171 atoms): 122 s on one H200.", "single points in HSE06, with the search for lower states, in our DFT code (171 atoms): 40 s on one H200."]}